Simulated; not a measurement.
{"formula": "RbLiCrO4", "space_group": "P6_3", "property": "electric field gradients and quadrupole couplings", "method": {"name": "r²SCAN", "program": "dft", "known_error": "In our tests on 74 crystals, 83 quadrupole couplings of various elements lay typically 10% from the measured ones, and within 25% four times in five, though small ones can be far off."}, "notes": ["The gradients are for atoms at rest. Vzz is the tensor's principal value of largest size. A coupling is the size of eQVzz/h, for the isotope's tabulated quadrupole moment Q (Stone, IAEA, INDC(NDS)-0833, 2021). A site's number counts its element's sites in the structure's order.", "The remaining notes are on the crystal's structure and ground state.", "In a chromate or an alkali metal's vanadate, the gap in r²SCAN can be too wide, as four were by 15 to 23% in our tests."], "values": {"sites": {"Rb": {"Vzz_1e21_V_per_m2": -3.47, "asymmetry": 0.0, "isotope": "87Rb", "quadrupole_coupling_size_MHz": 11.2, "highest_NQR_line_MHz": 5.61}, "Li": {"Vzz_1e21_V_per_m2": 0.032, "asymmetry": 0.0, "Vzz_axis": "along c (towards a neighbouring O)", "isotope": "7Li", "quadrupole_coupling_size_MHz": 0.031, "highest_NQR_line_MHz": 0.016}, "Cr": {"Vzz_1e21_V_per_m2": 0.56, "asymmetry": 0.0, "isotope": "53Cr", "quadrupole_coupling_size_MHz": 2.04, "highest_NQR_line_MHz": 1.02}, "O1": {"Vzz_1e21_V_per_m2": 3.33, "asymmetry": 0.0, "isotope": "17O", "quadrupole_coupling_size_MHz": 2.06, "highest_NQR_line_MHz": 0.618}, "O2": {"Vzz_1e21_V_per_m2": 3.33, "asymmetry": 0.23, "isotope": "17O", "quadrupole_coupling_size_MHz": 2.06, "highest_NQR_line_MHz": 0.613}}}, "structure": {"cell": {"a": 5.363, "c": 9.194}, "sites": [["Rb", "2a", 0, 0, 0], ["Li", "2b", "1/3", "2/3", 0.1846], ["Cr", "2b", "1/3", "2/3", 0.7965], ["O", "2b", "1/3", "2/3", 0.9751], ["O", "6c", 0.0371, 0.384, 0.7396]], "relaxed_in": "r²SCAN", "starting_structure": "a calculated one from the Materials Project"}, "ground_state": {"method": "r²SCAN", "program": "dft", "energy_above_hull_meV_per_atom": 0, "magnetic_order": "none"}, "run_times": {"this_property": ["r²SCAN single point with electric field gradients (14 atoms, 196 k-points): 14 s on 4 vCPUs (AMD EPYC)."]}}